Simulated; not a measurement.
{"formula": "Fe4OF6", "space_group": "C2/c", "property": "electric field gradients and quadrupole couplings", "method": {"name": "r²SCAN+U (U = 2.5 eV on Fe)", "program": "dft", "known_error": "In our tests on 74 crystals, none a known magnet or with a U, 83 quadrupole couplings lay typically 10% from the measured ones, but small ones can be far off, and in four salts with nearly degenerate d orbitals Fe's Mössbauer splittings were mostly 1.6 to 3 times too large."}, "notes": ["The gradients are for atoms at rest. Vzz is the tensor's principal value of largest size. A coupling is the size of eQVzz/h, for the isotope's tabulated quadrupole moment Q (Stone, IAEA, INDC(NDS)-0833, 2021). A site's number counts its element's sites in the structure's order.", "The gradients are those of the magnetic state, whose order, uneven filling of the orbitals or slight distortion can give a site a gradient or an asymmetry that the structure's symmetry forbids. Where it makes a site's atoms differ, the largest is given. An NQR line leaves out the hyperfine field of that order, which would split it.", "The remaining notes are on the crystal's structure and ground state.", "In our tests on five chlorides and bromides, the gap in r²SCAN with a U was up to 1.5 eV too narrow. We have tested no fluoride, whose gap may be several eV too narrow.", "r²SCAN+U can choose the wrong magnetic order, or give one to a crystal that really has none."], "caution": "Some of these results are doubtful; see the notes after them.", "structure": {"cell": {"a": 9.873, "b": 10.068, "c": 5.113, "beta": 88.44}, "sites": [["Fe", "8f", 0.1138, 0.1407, 0.0307], ["Fe", "8f", 0.1283, 0.3819, 0.4437], ["O", "4e", 0, 0.255, 0.25], ["F", "4e", 0, 0.5441, 0.25], ["F", "4e", 0, 0.9651, 0.25], ["F", "8f", 0.2104, 0.2705, 0.7465], ["F", "8f", 0.2379, 0.4681, 0.1289]], "relaxed_in": "r²SCAN+U (U = 2.5 eV on Fe)", "starting_structure": "a calculated one from the Materials Project"}, "values": {"sites": {"Fe1": {"Vzz_1e21_V_per_m2": 9.37, "asymmetry": 0.69}, "Fe2": {"Vzz_1e21_V_per_m2": 20.2, "asymmetry": 0.56}, "O": {"Vzz_1e21_V_per_m2": 0.6, "asymmetry": 0.92, "Vzz_axis": "at 46° to its shortest bond (to Fe)", "isotope": "17O", "quadrupole_coupling_size_MHz": 0.368, "highest_NQR_line_MHz": 0.099}, "F1": {"Vzz_1e21_V_per_m2": -3.26, "asymmetry": 0.97}, "F2": {"Vzz_1e21_V_per_m2": -2.94, "asymmetry": 0.27}, "F3": {"Vzz_1e21_V_per_m2": -3.49, "asymmetry": 0.58}, "F4": {"Vzz_1e21_V_per_m2": -5.77, "asymmetry": 0.28}}}, "ground_state": {"method": "r²SCAN+U", "program": "dft", "energy_above_hull_meV_per_atom": 36, "magnetic_order": "antiferromagnetic"}, "notes_on_the_results": {"notes": ["By Löwdin's projections, O's p orbital along the axis of Vzz holds 1.77 electrons, and the two across it 1.77 each on average. These counts move charge from anions to cations, so they compare only between sites with like neighbours, and to about 0.03 electron. In our tests an imbalance of under 0.2 electron followed the gradient poorly.", "Where the asymmetry is near 1, Vzz's sign and axis say little.", "The remaining notes are on the crystal's structure and ground state.", "The lowest calculated mixture of competing phases rests on the fitted energy of Fe, with which that metal's compounds are usually off by 0.1 eV for each of its atoms, and seldom by over 0.3. Alloys and other metal-rich compounds of Fe are left out in r²SCAN+U, and one of them might lower the mixture.", "The electrons with a U may settle in several states, and this is the lowest that a search found in this cell."]}, "run_times": {"this_property": ["r²SCAN+U single point with electric field gradients (22 atoms, 144 k-points, spin-polarised): 80 s on 16 vCPUs (AMD EPYC).", "r²SCAN+U single point (22 atoms, 144 k-points, spin-polarised): 2.7 min on 16 vCPUs (AMD EPYC).", "Together these used 64 vCPU-minutes."]}}